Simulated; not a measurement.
{"formula": "NaBH4", "space_group": "P4_2/nmc", "property": "Seebeck coefficient against doping and temperature", "of": {"carriers": "electrons"}, "method": {"name": "Boltzmann equation at a constant relaxation time, on r²SCAN's bands with spin–orbit coupling", "program": "The DFT code and BoltzTraP2 26.3.1", "known_error": "In our only tests with gaps over 1 eV in r²SCAN, on three oxides and TiCoSb, whose gaps reach 2.2 eV, it fell short of all 14 measured coefficients, typically by a third."}, "notes": ["BoltzTraP2 interpolated the bands from 201 k-points that symmetry leaves distinct, and misses further points near the edges by about 1 meV.", "Each mass is that of one parabolic band with as many electrons and the same conductivity or Seebeck coefficient.", "The values without an axis are for grains of all orientations side by side.", "While one sign of carrier conducts, the coefficient depends on how the relaxation time changes with energy, and not on its length. The second set of values has scattering in proportion to the density of states, which in doped crystals missed measurements by more, nearly always falling short, and sometimes had the wrong sign.", "Doping only moves the Fermi level in the static crystal's bands, which is crude at 10²¹ per cm³. Phonon drag and polarons are left out, and whether the crystal can be so doped or so heated isn't calculated.", "The remaining notes are on the crystal's structure and ground state.", "The gap in r²SCAN is typically 20 to 30% too narrow, by our tests."], "caution": "Some of these results are doubtful; see the notes after them.", "structure": {"origin_choice": 2, "cell": {"a": 4.294, "c": 5.803}, "sites": [["Na", "2a", 0.75, 0.25, 0.75], ["B", "2b", 0.75, 0.25, 0.25], ["H", "8g", 0.25, 0.5175, 0.6295]], "relaxed_in": "r²SCAN", "starting_structure": "a calculated one from the Materials Project"}, "values": {"net_doping_per_cm3": [1e+18, 1e+19, 1e+20, 1e+21], "seebeck_coefficient_microvolt_per_K": {"300 K": [-488, -294, -134, -55], "600 K": [-619, -422, -241, -108], "900 K": [-700, -502, -311, -151]}, "seebeck_coefficient_with_scattering_by_density_of_states_microvolt_per_K": {"300 K": [-425, -232, -66, -30], "600 K": [-521, -325, -142, -49], "900 K": [-591, -394, -206, -75]}, "seebeck_coefficient_by_axis_microvolt_per_K": {"a": {"300 K": [-488, -293, -132, -53], "600 K": [-613, -417, -234, -105], "900 K": [-693, -496, -305, -148]}, "c": {"300 K": [-490, -296, -144, -63], "600 K": [-639, -443, -262, -116], "900 K": [-719, -521, -329, -158]}}, "conductivity_over_relaxation_time_1e18_per_ohm_m_s": {"300 K": [0.05, 0.5, 4.8, 41], "600 K": [0.046, 0.46, 4.5, 40], "900 K": [0.042, 0.42, 4.2, 38]}, "conductivity_over_relaxation_time_by_axis_1e18_per_ohm_m_s": {"a": {"300 K": [0.06, 0.6, 5.7, 44], "600 K": [0.054, 0.53, 5.2, 43], "900 K": [0.048, 0.48, 4.7, 41]}, "c": {"300 K": [0.031, 0.3, 2.9, 34], "600 K": [0.031, 0.31, 3.1, 33], "900 K": [0.031, 0.31, 3.1, 32]}}, "fermi_level_above_the_conduction_band_bottom_eV": {"300 K": [-0.08, -0.02, 0.07, 0.25], "600 K": [-0.23, -0.1, 0.03, 0.23], "900 K": [-0.4, -0.22, -0.04, 0.21]}, "conductivity_mass_in_electron_masses": {"300 K": [0.56, 0.56, 0.59, 0.69], "600 K": [0.61, 0.61, 0.63, 0.71], "900 K": [0.66, 0.66, 0.67, 0.74]}, "seebeck_mass_in_electron_masses": {"300 K": [0.96, 0.97, 1.1, 1.9], "600 K": [1.3, 1.3, 1.5, 2.0], "900 K": [1.6, 1.7, 1.7, 2.1]}, "highest_power_factor_over_relaxation_time_1e10_W_per_m_K2_s": {"300 K": 14, "600 K": 46, "900 K": 87}, "doping_at_that_power_factor_per_cm3": {"300 K": 5e+20, "600 K": 1e+21, "900 K": 1e+21}, "seebeck_coefficient_at_that_power_factor_microvolt_per_K": {"300 K": -81, "600 K": -108, "900 K": -151}, "with_a_coefficient_of_at_least_100_microvolt_per_K": {"highest_power_factor_over_relaxation_time_1e10_W_per_m_K2_s": {"300 K": 13}, "doping_at_that_power_factor_per_cm3": {"300 K": 3e+20}, "seebeck_coefficient_at_that_power_factor_microvolt_per_K": {"300 K": -100}}, "gap_of_these_bands_eV": 6.84}, "ground_state": {"method": "r²SCAN", "program": "dft", "energy_above_hull_meV_per_atom": 0, "magnetic_order": "none"}, "notes_on_the_results": {"notes": ["The bands have a gap of 6.84 eV, against a gap of 6.84 eV without spin–orbit coupling.", "Within 0.3 eV of their bottom, the conduction bands have minima at a point near k = (0, 0, 0.22) (2 valleys), at a point near k = (0.42, 0.42, 0) (4 valleys, 0.14 eV higher) and at M (one valley, 0.17 eV higher). Here k is in the reciprocal axes of the conventional cell. Valleys with a barrier of under 15 meV between them count as one.", "The highest power factor is sought among the dopings of 10¹⁷ to 10²¹ per cm³ that give the coefficient the carriers' own sign, and leave the Fermi level within 0.5 eV of the gap. At 600 and 900 K it is still rising at one of those limits. At 300 K its coefficient is under 100 μV/K in size, so the carriers' own conduction of heat would leave a poor thermoelectric.", "The remaining notes are on the crystal's structure and ground state.", "The crystal's relaxation began in space group P-42_1c with 12 atoms in the primitive cell, and ended within 0.03 Å of the higher symmetry of space group P4_2/nmc."]}, "run_times": {"this_property": ["r²SCAN+SOC single point with band energies, 3 runs (12 atoms, 96 k-points): from 4 s (bands at 122 k-points) to 5 s (bands at 63 k-points) on 16 vCPUs (AMD EPYC), summing to 14 s.", "BoltzTraP2, band interpolation and Boltzmann transport (12 atoms, 9 bands, 201 irreducible k-points): 6 s on 4 vCPUs (Intel Xeon).", "BoltzTraP2, band interpolation and search for valleys (12 atoms, 9 bands, 201 irreducible k-points): 2 s on 4 vCPUs (Intel Xeon).", "Together these used 4.3 vCPU-minutes."]}}